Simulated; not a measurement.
{"formula": "CsBeCrSe3", "space_group": "Cmcm", "property": "phonon spectrum", "method": {"name": "harmonic phonons by finite displacements in r²SCAN+rVV10", "program": "The DFT code for the forces and phonopy 4.13 for the interpolation, with our own scripts for the force constants and sums", "known_error": "In our tests of r²SCAN on magnetic insulators, mostly with a U, the highest optical frequency at Γ, without any longitudinal shift, was typically 1% from the measured one and at worst 35% (17 crystals), and the entropy, which lacks the spins' part, up to 22% too low (4)."}, "notes": ["The force constants are from frozen waves at 6 distinct wavevectors, on a superlattice that is at least 7 Å across.", "The LO–TO splitting is from Born charges and ε∞ found by perturbation theory with PBEsol+U, on the crystal as relaxed in PBEsol+U, with a U of 2.8 eV on Cr, so the longitudinal modes and the highest frequency are less sure than the rest.", "The optical frequencies at Γ are without the shift of the longitudinal modes.", "On a superlattice under 10 Å across the displacements may be off by 5% or more, since it has few of the long waves on which they rest.", "The sums over the modes are given whether or not the crystal survives to each temperature, and leave out anharmonicity, thermal expansion and the spins' part.", "An instability between the calculated wavevectors could be missed, as could a weak one to a uniform strain.", "The Debye temperature is that of a Debye spectrum with the same mean frequency, and can lie far from the usual one, which rests on the sound waves.", "The dispersion's lines are in the reciprocal axes of the conventional cell, and run from Γ up to the wave that doubles the primitive cell. A point with * is interpolated, which is least sure for the lowest branches, and can make a real mode imaginary. At ζ = 0 the longitudinal modes have their shift for that direction. On a superlattice under 10 Å across, a low mode with * can be off by half or more, as one was in our test of HfVGe.", "Wavevectors q are in the reciprocal axes of the conventional cell. After ≡ comes the shortest equivalent one.", "The remaining notes are on the crystal's structure and ground state.", "Without a U, the gap in r²SCAN+rVV10 of a compound with moments on an open d shell can be several times too narrow.", "r²SCAN+rVV10 can choose the wrong magnetic order, or give one to a crystal that really has none."], "structure": {"cell": {"a": 3.757, "b": 15.751, "c": 9.883}, "sites": [["Cs", "4c", 0, 0.2575, 0.25], ["Be", "4c", 0, 0.5347, 0.25], ["Cr", "4a", 0, 0, 0], ["Se", "4c", 0, 0.9501, 0.25], ["Se", "8f", 0, 0.3952, 0.5561]], "relaxed_in": "r²SCAN+rVV10", "starting_structure": "a calculated one from the Open Quantum Materials Database"}, "values": {"has_imaginary_modes": false, "highest_frequency_cm-1": 535, "optical_frequencies_at_gamma_cm-1": [45, 51, 60, 61, 62, 74, 83, 87, 92, 98, 108, 114, 121, 140, 146, 151, 160, 178, 187, 192, 194, 205, 218, 226, 232, 263, 268, 362, 364, 463, 482, 509, 526], "highest_longitudinal_frequency_at_gamma_cm-1": 535, "frequencies_at_zone_boundary_cm-1": {"q = (1, 0, 0) ≡ (0, 1, 0)": [31, 31, 46, 48, 50, 50, 58, 61, 74, 79, 87, 90, 98, 109, 116, 125, 140, 146, 151, 160, 179, 187, 192, 195, 205, 218, 226, 232, 263, 270, 362, 364, 464, 486, 510, 522], "q = (0, 0, 1/2)": [33, 33, 34, 34, 54, 54, 64, 64, 82, 82, 87, 87, 101, 101, 116, 116, 143, 143, 150, 150, 181, 181, 191, 191, 229, 229, 235, 235, 270, 270, 362, 362, 474, 474, 533, 533], "q = (1/2, 1/2, 0)": [41, 43, 58, 62, 87, 91, 101, 110, 113, 114, 115, 118, 123, 140, 144, 146, 151, 152, 153, 160, 176, 183, 185, 189, 200, 200, 228, 228, 253, 253, 404, 409, 424, 431, 510, 519], "q = (1, 0, 1/2) ≡ (0, 1, 1/2)": [42, 42, 46, 46, 55, 55, 62, 62, 70, 70, 90, 90, 102, 102, 117, 117, 143, 143, 150, 150, 181, 181, 191, 191, 229, 229, 233, 233, 269, 269, 363, 363, 476, 476, 523, 523], "q = (1/2, 1/2, 1/2)": [42, 42, 61, 61, 90, 90, 107, 107, 108, 108, 124, 124, 133, 133, 145, 145, 149, 149, 153, 153, 176, 176, 186, 186, 213, 213, 228, 228, 254, 254, 407, 407, 429, 429, 515, 515]}, "dispersion_cm-1": {"(ζ, 0, 0)": {"ζ = 0": [0, 0, 0, 45, 51, 61, 62, 62, 74, 83, 87, 92, 98, 108, 114, 121, 140, 146, 151, 160, 178, 187, 192, 194, 205, 218, 232, 245, 263, 268, 362, 387, 463, 482, 509, 526], "ζ = 1/2*": [41, 43, 60, 61, 87, 91, 101, 110, 113, 114, 115, 118, 123, 140, 144, 146, 151, 152, 153, 160, 175, 183, 185, 189, 200, 200, 228, 228, 253, 253, 404, 409, 424, 431, 510, 519], "ζ = 1": [31, 31, 46, 48, 50, 50, 58, 61, 74, 79, 87, 90, 98, 109, 116, 125, 140, 146, 151, 160, 179, 187, 192, 195, 205, 218, 226, 232, 263, 270, 362, 364, 464, 486, 510, 522]}, "(0, ζ, 0)": {"ζ = 0": [0, 0, 0, 45, 51, 60, 61, 62, 74, 83, 92, 98, 106, 108, 114, 121, 140, 146, 151, 160, 178, 187, 192, 194, 205, 218, 226, 232, 263, 270, 362, 364, 463, 485, 509, 526], "ζ = 1/2*": [19, 19, 35, 46, 48, 56, 57, 62, 74, 85, 91, 92, 102, 109, 115, 123, 140, 146, 151, 160, 178, 187, 192, 195, 205, 218, 226, 232, 263, 270, 362, 364, 463, 486, 509, 524], "ζ = 1": [31, 31, 46, 48, 50, 50, 58, 61, 74, 79, 87, 90, 98, 109, 116, 125, 140, 146, 151, 160, 179, 187, 192, 195, 205, 218, 226, 232, 263, 270, 362, 364, 464, 486, 510, 522]}, "(0, 0, ζ)": {"ζ = 0": [0, 0, 0, 45, 52, 60, 61, 62, 74, 87, 87, 92, 98, 108, 114, 121, 140, 146, 153, 160, 178, 187, 192, 194, 218, 226, 230, 232, 268, 268, 362, 364, 463, 482, 526, 535], "ζ = 1/4*": [16, 19, 35, 43, 49, 59, 61, 66, 69, 83, 85, 95, 106, 106, 107, 121, 141, 145, 151, 155, 179, 185, 189, 193, 227, 227, 231, 233, 269, 269, 362, 363, 466, 480, 528, 535], "ζ = 1/2": [33, 33, 34, 34, 54, 54, 64, 64, 82, 82, 87, 87, 101, 101, 116, 116, 143, 143, 150, 150, 181, 181, 191, 191, 229, 229, 235, 235, 270, 270, 362, 362, 474, 474, 533, 533]}}, "density_of_states": {"bin_width_cm-1": 40, "percent_of_modes": [2, 17, 17, 19, 12, 9, 7, 0, 0, 3, 6, 3, 4, 2]}, "mean_frequency_cm-1": 191, "mean_frequency_by_element_cm-1": {"Cs": 63, "Be": 432, "Cr": 211, "Se": 146}, "debye_temperature_of_the_mean_frequency_K": 366, "widest_gap_cm-1": 92, "branch_groups": [{"branches": 30, "range_cm-1": [0, 270], "kinetic_energy_percent": {"Se": 59, "Cs": 20, "Cr": 20}}, {"branches": 4, "range_cm-1": [362, 486], "kinetic_energy_percent": {"Be": 93}}, {"branches": 2, "range_cm-1": [509, 535], "kinetic_energy_percent": {"Be": 94}}], "zero_point_energy_meV_per_atom": 35.4, "vibrational_free_energy_meV_per_atom": {"50 K": 35, "100 K": 30, "200 K": 10, "298 K": -20, "600 K": -156, "1000 K": -393}, "vibrational_entropy_J_per_K_mol_atoms": {"50 K": 4.7, "100 K": 12.7, "200 K": 25.3, "298 K": 34.0, "600 K": 50.6, "1000 K": 63.1}, "isochoric_heat_capacity_J_per_K_mol_atoms": {"50 K": 8.1, "100 K": 15.2, "200 K": 20.7, "298 K": 22.7, "600 K": 24.3, "1000 K": 24.7}, "isochoric_specific_heat_at_298_K_J_per_g_K": 0.316, "mean_on_site_force_constant_N_per_m": {"Cs": 35, "Be": 104, "Cr": 149, "Se": 117}, "rms_displacement_along_one_axis_at_298_K_Å": {"Cs": 0.135, "Be": 0.107, "Cr": 0.087, "Se": 0.092}, "rms_displacement_along_one_axis_at_0_K_Å": {"Cs": 0.047, "Be": 0.071, "Cr": 0.043, "Se": 0.042}, "rms_displacement_by_axis_at_298_K_Å": {"Cs": {"a": 0.117, "b": 0.123, "c": 0.16}, "Be": {"a": 0.105, "b": 0.114, "c": 0.1}, "Cr": {"a": 0.081, "b": 0.097, "c": 0.084}, "Se": {"a": 0.092, "b": 0.096, "c": 0.089}}}, "ground_state": {"method": "r²SCAN+rVV10", "program": "dft", "energy_above_hull_meV_per_atom": 0, "magnetic_order": "antiferromagnetic"}, "notes_on_the_results": {"notes": ["The zone's boundary is listed only where a wave doubles the cell. The softest mode there has 65% of its kinetic energy on Se, 17% on Cr and 16% on Cs, and moves the atoms mostly along a.", "The forces are those of its calculated antiferromagnetic order at 0 K."]}, "run_times": {"this_property": ["r²SCAN+rVV10 single point, 55 runs (spin-polarised): from 15 s (12 atoms, 80 k-points) to 2.3 min (24 atoms, 40 k-points) on 16 vCPUs, summing to 65 min.", "PBEsol+U single point (12 atoms, 48 k-points, spin-polarised): 26 s on 4 vCPUs (Intel Xeon).", "PBEsol+U single point, 2 runs (12 atoms, spin-polarised): 18 s (160 k-points) and 19 s (144 k-points) on 16 vCPUs (Intel Xeon).", "PBEsol+U relaxation (12 atoms, 81 k-points, spin-polarised, 5 steps): 31 s on 16 vCPUs (Intel Xeon).", "PBEsol+U single point with band energies, 2 runs (12 atoms, 144 k-points, spin-polarised): 21 s (bands at 27 k-points) and 50 s (bands at 139 k-points) on 16 vCPUs (Intel Xeon).", "PBEsol+U DFPT permittivity and Born charges with their ground state (12 atoms, 80 k-points, 270-point k-mesh for the density and further k-points of its own for the field's response, spin-polarised): 8.1 min on 16 vCPUs (Intel Xeon).", "phonopy, phonon spectrum and thermal properties from given force constants (12 atoms): 5 s on 4 vCPUs (Intel Xeon).", "phonopy, phonon density of states from given force constants (12 atoms): 2 s on 4 vCPUs (Intel Xeon).", "phonopy, phonon dispersion from given force constants (12 atoms): 1 s on 4 vCPUs (Intel Xeon).", "Together these used 20 vCPU-hours."]}}